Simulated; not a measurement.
{"formula": "Dy2Be2GeO7", "space_group": "P-42_1m", "property": "refractive index and optical absorption", "method": {"name": "r²SCAN by independent particles, moved to HSE06's gap, without excitons, local fields, phonons or spin–orbit coupling", "program": "our DFT code"}, "notes": ["The 4f electrons of Dy are held in the core, so every transition from or to them is missing, and the real crystal can absorb light below these onsets.", "The onsets share the error of HSE06's gap. In our tests on 19 crystals other than halides to which it gave over 6 eV, HSE06 missed the measured gap, mostly an edge of absorption, by 0.65 eV on average, and was usually too narrow.", "The remaining notes are on the crystal's structure and ground state.", "Dy is calculated as trivalent, with its 4f electrons held in the core, so their moment and levels are left out. Its PAW file is pslibrary's, regenerated with an added f projector that was set by agreement with VASP.", "The gap in r²SCAN is usually too narrow, but the 4f levels that are left out, above all Pr's and Tb's, can really lie inside a wide gap, and make the real one narrower still."], "values": {"refractive_index_at_long_wavelengths": 1.83, "electronic_permittivity": 3.36, "refractive_index_at_589_nm": 1.85, "refractive_index_at_589_nm_by_polarisation": {"across c": 1.86, "along c": 1.83}, "birefringence_at_long_wavelengths": 0.03, "birefringence_at_589_nm": 0.032, "abbe_number": 58, "onset_of_direct_absorption_at_1_per_μm_eV": 6.36, "onset_above_band_gap_eV": 0.01, "onset_of_direct_absorption_at_10_per_μm_eV": 7.17, "direct_absorption_at_589_nm_per_μm": 0, "efficiency_of_an_ideal_solar_cell_0.5_μm_thick_by_direct_absorption_percent": 0.0}, "structure": {"cell": {"a": 7.382, "c": 4.777}, "sites": [["Dy", "4e", 0.1582, 0.6582, 0.4945], ["Be", "4e", 0.3648, 0.8648, 0.0479], ["Ge", "2a", 0, 0, 0], ["O", "2c", 0, 0.5, 0.8145], ["O", "4e", 0.3578, 0.8578, 0.7177], ["O", "8f", 0.0811, 0.1712, 0.7832]], "relaxed_in": "r²SCAN", "starting_structure": "a measured one from the Crystallography Open Database"}, "ground_state": {"method": "r²SCAN", "program": "our DFT code", "energy_above_hull_meV_per_atom": 0, "magnetic_order_without_4f_moments": "none"}, "notes_on_the_results": {"notes": ["Every transition is moved up by 1.05 eV, which makes the least direct gap 6.34 eV, as in HSE06. That is also its band gap.", "The transition across r²SCAN's least direct gap, at Γ, is allowed: its Kane energy 2|p|²/m is 5.18 eV, as a mean over polarisations (7.8 across c and 0.00 along c). That is summed over the 2 transitions within about 0.03 eV of the lowest.", "Some polarisation reaches 1 per μm at 6.35 eV, and at 6.58 eV all of them do, a spread of 0.23 eV. By axis, it is first reached at 6.35 eV across c and 6.58 eV along c.", "Up to 13 eV, the mean ε₂, smoothed, has peaks of 2.9 at 8.2 eV and 5.7 at 9.9 eV."], "on_the_method": {"known_error": "We have no test with 4f electrons held in the core, and in our tests on 54 other crystals with direct gaps over 1.2 eV, it missed the refractive index measured below the gap by 3% on average."}}, "run_times": {"this_property": ["Our DFT code, HSE06 single point with band energies (24 atoms, 36 k-points, bands at 5 k-points): 2.2 min on 16 vCPUs (AMD EPYC).", "Our DFT code, r²SCAN single point with independent-particle optics, 2 runs (24 atoms, 72 k-points): 28 s (1 k-point for the optics, 61 empty bands) and 8.6 min (82 empty bands) on 4 vCPUs (AMD EPYC).", "Together these used 72 vCPU-minutes."]}}